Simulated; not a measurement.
{"formula": "HfZn", "space_group": "Pm-3m", "property": "Bader charges", "method": {"name": "r²SCAN, with Bader's analysis of the density", "program": "our DFT code", "known_error": "In our tests on over 100 crystals, our DFT code's and VASP's mean charges of an element differed by 0.01 e in the median, and by about 0.3 e at most, in perchlorates, where our DFT code's match a calculation with all the electrons."}, "notes": ["A Bader charge is not an oxidation state: in a salt it's usually smaller, and in an alloy it also counts how the atoms share the space.", "Our own script averages the atoms' charges, and gives any maximum of the density on a bond between two like atoms of a non-metal or metalloid to those atoms.", "Electrons between the atoms, as in an electride, count as an atom's unless the density has a maximum there.", "The values leave out spin–orbit coupling."], "structure": {"cell": {"a": 3.279}, "sites": [["Hf", "1a", 0, 0, 0], ["Zn", "1b", 0.5, 0.5, 0.5]], "relaxed_in": "r²SCAN", "starting_structure": "a calculated one from the Materials Project"}, "values": {"mean_charges_e": {"Hf": 1.06, "Zn": -1.06}, "mean_basin_volumes_Å3": {"Hf": 16.7, "Zn": 18.6}}, "ground_state": {"method": "r²SCAN", "program": "our DFT code", "energy_above_hull_meV_per_atom": 11, "magnetic_order": "none"}, "run_times": {"this_property": ["Our DFT code, r²SCAN single point with Bader charges (2 atoms, 5,488 k-points): 6 s on 4 vCPUs (AMD EPYC)."]}}